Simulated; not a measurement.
{"material": "amorphous SiO₂/largely crystalline HfO₂ with an oxide layer of 75% Ti and 25% Ge", "family": "dipole layers between amorphous silica and largely crystalline hafnia", "design": {"dopant": "Ti", "codopant": "Ge", "share": 25}, "added_cations_1e14_per_cm2": {"Ge": 1.81, "Ti": 5.44}, "method": "Learned potentials made this structure. NEP89 quenched the two films, and PET-MAD relaxed them, and then, with every mass set to 25 u, melted the middle of the stack at 5000 K, held it at 3200 K for 4.5 ps, cooled it to 1400 K in 9 ps and then to 100 K, and relaxed it. r²SCAN at 500 eV (PAW, Γ point, dipole correction) then relaxed it for up to 12 steps, towards 0.12 eV/Å. Atoms tagged 0 stayed where the potentials put them, and those tagged 2 moved as one body. The undoped stacks' and crystalline oxides' values were calculated beforehand in the DFT code, with the same PAW files. A threshold shift is the vacuum step of a blank, which is the same stack with a layer of HfO₂, less this stack's.", "check_against_measurements": "This method missed its check: for six elements, differences between mean shifts were 0.32 V off, where 0.25 was allowed and predicting no change gives 0.44. That supports a large change's direction, and not its size. The other quantities are unchecked. No measured shift was compared for Ge. Measured with Ti alone, in other stacks: about +0.25 V for 1 nm of its oxide (Maeng et al., Applied Physics Letters 96, 082905, 2010).", "limits": "There is no silicon channel, gate metal or fixed charge, and the layer was put at the interface by hand. The potentials have no explicit long-range electrostatics. PET-MAD's energies favour large dipoles more than r²SCAN's do, so it probably exaggerates differences between layers. The slab's free faces can set its gap. The melt's height is fixed by an assumed volume for each oxide, which the added thickness mostly repeats.", "note": "This is one small glass. Its step scatters from glass to glass by 0.6 to 1.2 V, depending on the layer, so only the mean of many is a prediction. A state's shares are as the DFT code divides it among the atoms, and another division would give other shares.", "zero_of_the_shifts": "The blank only adds HfO₂ to HfO₂, which should shift nothing, yet its vacuum step lies 0.26 ± 0.05 V from that of the stack with no layer, for an unknown cause. So the zero of these shifts is unsure by about that much, and those from the blank were mostly more negative than the measured ones. This layer's mean shift is negative from the blank and positive from the stack with no layer, so the calculation doesn't show which way it moves a threshold.", "threshold_shift_of_all_cells_V": {"mean": -0.078, "standard_error": 0.054, "cells": 124, "mean_from_the_stack_with_no_layer": 0.187}, "r2SCAN": {"vacuum_step_hafnia_less_silica_eV": -2.222, "slab_gap_eV": 2.852, "highest_filled_state_shares": {"O": 0.94, "Si": 0.02, "Hf": 0.01, "Ti": 0.04, "Ge": 0.0}, "lowest_empty_state_shares": {"O": 0.2, "Si": 0.0, "Hf": 0.04, "Ti": 0.76, "Ge": 0.0}, "threshold_shift_V": 0.927, "largest_force_left_eV_per_angstrom": 0.115, "dopants": {"Ge": {"effective_coordination_number": 3.97, "oxygen_bond_angstrom": 1.757, "share_of_its_oxygens_on_Si": 0.38, "share_of_its_oxygens_on_Hf": 0.38}, "Ti": {"effective_coordination_number": 4.15, "oxygen_bond_angstrom": 1.854, "share_of_its_oxygens_on_Si": 0.35, "share_of_its_oxygens_on_Hf": 0.61}}, "Si_O_Si_bridges": 41, "oxygens_on_one_Si": 14, "O_O_bonds": 0}, "structure_from_the_learned_potentials": {"cell_angstrom": [10.5, 10.5, 29.0], "elements": "O O Si O O O O Si O O O Si O O O Si O Si Si O O O O O O O Si O Si Si O O O Si O O Si O Si O Si O O O O Si O O Si O Si O O O O Si O O Si O O Si Si O O Si Si O Si Si O O O O Hf O O O O O O O O O Hf Hf O Hf Hf O O Hf O Hf O O O Hf O Hf Hf O O O O O O Hf Hf O O O Hf Hf O O Hf O Hf O O Hf O O O Hf O O O O Hf Hf O Hf O O O Hf O O O O Hf Hf O O O O Ti O Ti O O Ti Ti O Ge O O O O Ti O Ti O Ge O O", "tags": "100010011000011001001011001001101010111110011001111100111000010011110011221211122212221211122112112121212221221112121211222212211112221121112121111111111111111111111111", "positions_angstrom": [[6.488, 9.481, 9.741], [10.329, 9.98, 5.452], [3.38, 1.358, 6.155], [6.757, 5.049, 8.349], [0.765, 9.188, 9.915], [6.169, 8.656, 5.652], [4.841, 9.188, 7.834], [5.087, 7.526, 13.566], [5.452, 0.414, 15.527], [3.032, 5.545, 5.227], [8.821, 7.913, 5.528], [7.364, 7.682, 6.195], [7.902, 3.769, 6.38], [7.994, 7.625, 10.471], [2.73, 2.316, 10.236], [0.332, 0.782, 6.27], [10.494, 8.426, 7.56], [3.965, 2.158, 9.206], [10.331, 9.633, 8.65], [9.469, 2.91, 8.376], [9.145, 1.39, 13.509], [4.723, 3.605, 8.976], [4.643, 6.245, 9.589], [4.806, 0.854, 9.722], [10.488, 4.592, 6.672], [1.016, 7.548, 5.261], [10.085, 3.758, 9.629], [3.54, 8.05, 5.889], [9.413, 3.357, 6.816], [3.954, 7.255, 10.682], [8.835, 4.62, 10.126], [0.295, 0.471, 7.874], [0.245, 2.931, 10.828], [10.304, 8.426, 5.93], [4.578, 6.927, 12.136], [1.853, 0.997, 5.835], [1.085, 7.978, 10.982], [1.255, 1.145, 12.266], [1.326, 4.638, 16.755], [4.428, 3.318, 15.49], [1.682, 2.502, 11.46], [9.912, 2.078, 5.948], [6.963, 6.157, 5.892], [6.244, 4.625, 10.864], [0.808, 4.705, 9.128], [3.625, 4.202, 5.993], [1.872, 6.428, 7.392], [2.359, 7.055, 10.621], [7.696, 8.598, 9.223], [4.088, 8.834, 10.302], [5.56, 4.908, 9.446], [1.209, 8.558, 12.494], [3.558, 1.579, 7.762], [3.666, 2.724, 5.304], [6.494, 3.587, 16.886], [4.982, 9.779, 9.353], [9.167, 5.442, 14.511], [4.324, 0.111, 5.688], [2.386, 6.914, 5.909], [5.187, 4.408, 6.361], [7.48, 7.823, 7.795], [8.926, 7.074, 11.673], [4.714, 9.126, 6.233], [2.556, 3.998, 7.217], [10.369, 6.901, 10.983], [7.774, 4.467, 11.33], [7.731, 2.17, 13.319], [4.53, 9.049, 13.65], [6.7, 4.818, 6.738], [1.29, 4.928, 7.628], [8.147, 5.761, 12.227], [8.815, 9.752, 9.086], [6.373, 5.689, 23.709], [1.123, 8.443, 21.948], [5.272, 1.795, 16.855], [1.115, 5.715, 21.757], [10.269, 4.719, 16.676], [4.468, 0.435, 18.218], [1.889, 3.372, 17.628], [4.627, 8.444, 21.936], [4.625, 0.469, 21.751], [6.373, 0.438, 23.704], [1.676, 7.764, 15.155], [2.87, 5.69, 23.702], [9.876, 9.562, 22.246], [8.121, 1.726, 23.341], [3.24, 7.042, 19.694], [8.122, 6.974, 23.338], [1.161, 10.328, 19.538], [2.355, 1.836, 19.876], [4.514, 6.468, 14.777], [4.623, 1.727, 23.335], [4.622, 3.193, 21.946], [4.445, 1.433, 19.879], [2.797, 4.522, 20.093], [9.873, 8.127, 23.773], [2.278, 4.846, 15.455], [7.823, 0.278, 19.612], [6.371, 8.13, 23.76], [4.571, 5.388, 19.432], [4.623, 6.979, 23.33], [8.176, 4.809, 18.273], [6.371, 2.88, 23.77], [6.401, 4.634, 20.139], [1.119, 3.19, 21.945], [9.87, 5.685, 23.709], [8.129, 8.439, 21.948], [9.611, 8.26, 17.69], [9.868, 4.309, 22.238], [9.869, 2.878, 23.766], [1.019, 8.492, 18.658], [9.227, 2.33, 16.189], [7.811, 6.297, 19.485], [2.869, 4.311, 22.238], [0.776, 0.856, 17.93], [2.876, 8.129, 23.759], [4.515, 8.619, 19.111], [9.876, 0.437, 23.717], [8.466, 4.224, 15.956], [4.51, 5.535, 17.356], [2.87, 2.879, 23.765], [2.876, 9.562, 22.234], [8.128, 0.464, 21.76], [4.624, 5.714, 21.753], [0.27, 4.392, 19.723], [1.121, 1.726, 23.337], [2.877, 0.438, 23.702], [6.965, 1.312, 17.832], [5.788, 7.008, 19.468], [7.024, 5.819, 15.759], [7.124, 3.154, 18.849], [6.373, 4.311, 22.24], [8.119, 3.186, 21.946], [1.12, 6.976, 23.337], [6.24, 9.6, 20.042], [1.208, 2.372, 14.773], [8.12, 5.714, 21.756], [1.232, 6.436, 19.621], [1.746, 6.009, 17.655], [6.466, 1.775, 20.28], [1.118, 0.468, 21.756], [3.068, 9.766, 20.13], [6.379, 9.562, 22.235], [3.073, 6.914, 16.2], [7.934, 3.012, 11.942], [3.974, 8.278, 17.277], [0.407, 10.187, 14.631], [9.756, 9.918, 20.167], [2.788, 3.101, 14.276], [6.535, 1.079, 13.09], [9.57, 1.322, 17.533], [6.669, 7.539, 13.759], [2.322, 3.557, 12.546], [5.421, 4.881, 15.926], [8.223, 6.906, 14.592], [7.413, 3.234, 14.473], [0.339, 1.2, 13.771], [9.454, 7.924, 15.693], [8.848, 10.106, 17.768], [4.829, 3.098, 18.756], [9.209, 7.876, 13.087], [5.02, 0.339, 13.82], [9.783, 6.907, 19.508], [0.377, 8.476, 14.127], [8.949, 2.067, 19.143], [1.62, 3.336, 19.353], [3.656, 1.544, 13.764], [7.833, 7.653, 18.072]]}, "structure_after_r2SCAN": {"cell_angstrom": [10.5, 10.5, 29.0], "elements": "O O Si O O O O Si O O O Si O O O Si O Si Si O O O O O O O Si O Si Si O O O Si O O Si O Si O Si O O O O Si O O Si O Si O O O O Si O O Si O O Si Si O O Si Si O Si Si O O O O Hf O O O O O O O O O Hf Hf O Hf Hf O O Hf O Hf O O O Hf O Hf Hf O O O O O O Hf Hf O O O Hf Hf O O Hf O Hf O O Hf O O O Hf O O O O Hf Hf O Hf O O O Hf O O O O Hf Hf O O O O Ti O Ti O O Ti Ti O Ge O O O O Ti O Ti O Ge O O", "tags": "100010011000011001001011001001101010111110011001111100111000010011110011221211122212221211122112112121212221221112121211222212211112221121112121111111111111111111111111", "positions_angstrom": [[6.485, 9.47, 9.746], [10.329, 9.98, 5.452], [3.38, 1.358, 6.155], [6.757, 5.049, 8.349], [0.768, 9.189, 9.915], [6.169, 8.656, 5.652], [4.841, 9.188, 7.834], [5.033, 7.451, 13.538], [5.482, 0.322, 15.446], [3.032, 5.545, 5.227], [8.821, 7.913, 5.528], [7.364, 7.682, 6.195], [7.902, 3.769, 6.38], [7.957, 7.589, 10.468], [2.717, 2.284, 10.209], [0.332, 0.782, 6.27], [10.494, 8.426, 7.56], [3.972, 2.153, 9.198], [10.331, 9.633, 8.65], [9.469, 2.91, 8.376], [9.105, 1.303, 13.377], [4.723, 3.605, 8.976], [4.628, 6.254, 9.542], [4.815, 0.851, 9.718], [10.488, 4.592, 6.672], [1.016, 7.548, 5.261], [10.083, 3.756, 9.622], [3.54, 8.05, 5.889], [9.413, 3.357, 6.816], [3.935, 7.247, 10.645], [8.832, 4.622, 10.114], [0.295, 0.471, 7.874], [0.229, 2.915, 10.822], [10.304, 8.426, 5.93], [4.549, 6.871, 12.095], [1.853, 0.997, 5.835], [1.065, 7.964, 10.96], [1.232, 1.082, 12.213], [1.276, 4.501, 16.689], [4.372, 3.221, 15.424], [1.662, 2.449, 11.422], [9.912, 2.078, 5.948], [6.963, 6.157, 5.892], [6.222, 4.659, 10.858], [0.807, 4.702, 9.129], [3.625, 4.202, 5.993], [1.872, 6.428, 7.392], [2.339, 7.048, 10.594], [7.69, 8.584, 9.225], [4.087, 8.83, 10.305], [5.549, 4.918, 9.429], [1.175, 8.521, 12.485], [3.558, 1.579, 7.762], [3.666, 2.724, 5.304], [6.412, 3.454, 16.815], [4.983, 9.774, 9.35], [9.146, 5.36, 14.496], [4.324, 0.111, 5.688], [2.386, 6.914, 5.909], [5.187, 4.408, 6.361], [7.48, 7.823, 7.795], [8.904, 7.033, 11.65], [4.714, 9.126, 6.233], [2.556, 3.998, 7.217], [10.346, 6.891, 10.953], [7.753, 4.442, 11.295], [7.686, 2.08, 13.206], [4.459, 8.964, 13.64], [6.7, 4.818, 6.738], [1.29, 4.928, 7.628], [8.154, 5.711, 12.225], [8.819, 9.73, 9.106], [6.271, 5.554, 23.651], [1.021, 8.308, 21.89], [5.169, 1.666, 16.784], [1.013, 5.58, 21.699], [10.218, 4.516, 16.625], [4.354, 0.329, 18.144], [1.879, 3.249, 17.559], [4.525, 8.31, 21.879], [4.524, 0.334, 21.694], [6.272, 0.304, 23.646], [1.593, 7.68, 15.147], [2.769, 5.555, 23.645], [9.774, 9.428, 22.188], [8.02, 1.59, 23.283], [3.142, 6.901, 19.64], [8.02, 6.839, 23.281], [1.07, 10.199, 19.483], [2.266, 1.704, 19.836], [4.445, 6.389, 14.724], [4.521, 1.592, 23.277], [4.52, 3.058, 21.888], [4.359, 1.3, 19.818], [2.706, 4.387, 20.042], [9.771, 7.992, 23.715], [2.224, 4.745, 15.396], [7.718, 0.156, 19.546], [6.269, 7.995, 23.702], [4.481, 5.24, 19.366], [4.521, 6.844, 23.272], [8.085, 4.683, 18.214], [6.269, 2.745, 23.712], [6.311, 4.499, 20.085], [1.017, 3.055, 21.888], [9.768, 5.55, 23.651], [8.027, 8.304, 21.89], [9.512, 8.158, 17.656], [9.766, 4.174, 22.181], [9.768, 2.743, 23.708], [0.93, 8.366, 18.609], [9.129, 2.182, 16.099], [7.724, 6.163, 19.426], [2.768, 4.176, 22.181], [0.695, 0.749, 17.892], [2.774, 7.994, 23.702], [4.416, 8.466, 19.068], [9.774, 0.302, 23.66], [8.406, 4.097, 15.873], [4.43, 5.41, 17.296], [2.768, 2.744, 23.708], [2.774, 9.427, 22.177], [8.027, 0.329, 21.703], [4.522, 5.579, 21.695], [0.192, 4.244, 19.647], [1.019, 1.591, 23.28], [2.776, 0.303, 23.644], [6.843, 1.185, 17.785], [5.692, 6.863, 19.407], [6.969, 5.69, 15.688], [7.027, 3.027, 18.777], [6.271, 4.176, 22.182], [8.018, 3.051, 21.888], [1.018, 6.841, 23.279], [6.134, 9.482, 19.984], [1.156, 2.283, 14.716], [8.018, 5.579, 21.699], [1.138, 6.292, 19.561], [1.666, 5.875, 17.595], [6.379, 1.651, 20.221], [1.016, 0.332, 21.699], [2.974, 9.636, 20.076], [6.278, 9.427, 22.177], [2.994, 6.8, 16.143], [7.874, 2.962, 11.855], [3.894, 8.146, 17.238], [0.321, 10.135, 14.603], [9.661, 9.785, 20.109], [2.75, 3.002, 14.226], [6.486, 0.994, 12.98], [9.493, 1.204, 17.463], [6.614, 7.478, 13.743], [2.315, 3.488, 12.516], [5.355, 4.775, 15.873], [8.177, 6.813, 14.555], [7.376, 3.127, 14.382], [0.289, 1.126, 13.7], [9.38, 7.836, 15.667], [8.753, 9.997, 17.718], [4.731, 2.981, 18.707], [9.177, 7.822, 13.075], [4.993, 0.248, 13.754], [9.691, 6.775, 19.47], [0.325, 8.42, 14.097], [8.842, 1.941, 19.064], [1.549, 3.199, 19.274], [3.609, 1.43, 13.74], [7.744, 7.536, 18.033]]}, "run_times": ["melt and quench of 2 cells with the learned potential PET-MAD, 64 runs (168 atoms): 2,078 to 5,121 s each on 4 vCPUs (AMD EPYC, Intel Xeon).", "r²SCAN relaxation, 128 runs (168 atoms): 101 to 669 s each on 16 vCPUs (AMD EPYC, Intel Xeon).", "HSE06 single point, 4 runs (168 atoms): 376 to 597 s each on 16 vCPUs (AMD EPYC)."]}